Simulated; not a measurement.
{"formula": "MgPt5Ge", "space_group": "P4/mmm", "property": "electric field gradients and quadrupole couplings", "method": {"name": "r²SCAN", "program": "dft", "known_error": "These runs use's own PAW data, which differ from the ground state's."}, "notes": ["The gradients are for atoms at rest. Vzz is the tensor's principal value of largest size. A coupling is the size of eQVzz/h, for the isotope's tabulated quadrupole moment Q (Stone, IAEA, INDC(NDS)-0833, 2021). A site's number counts its element's sites in the structure's order.", "Spin–orbit coupling is left out, which can move the gradients at and beside Pt. In our tests it moved some heavy elements' by next to nothing, and Bi's in Bi₂Se₃ by over half."], "caution": "Some of these results are doubtful; see the notes after them.", "structure": {"cell": {"a": 3.93, "c": 7.179}, "sites": [["Mg", "1a", 0, 0, 0], ["Pt", "1c", 0.5, 0.5, 0], ["Pt", "4i", 0, 0.5, 0.2798], ["Ge", "1d", 0.5, 0.5, 0.5]], "relaxed_in": "r²SCAN", "starting_structure": "a calculated one from the Alexandria database"}, "values": {"sites": {"Mg": {"Vzz_1e21_V_per_m2": -0.11, "asymmetry": 0.0, "isotope": "25Mg", "quadrupole_coupling_size_MHz": 0.518, "highest_NQR_line_MHz": 0.155}, "Pt1": {"Vzz_1e21_V_per_m2": -10.3, "asymmetry": 0.0, "Vzz_axis": "along c"}, "Pt2": {"Vzz_1e21_V_per_m2": -5.93, "asymmetry": 0.06, "Vzz_axis": "at right angles to c"}, "Ge": {"Vzz_1e21_V_per_m2": 1.22, "asymmetry": 0.0, "isotope": "73Ge", "quadrupole_coupling_size_MHz": 5.76, "highest_NQR_line_MHz": 0.96}}}, "ground_state": {"method": "r²SCAN", "program": "dft", "energy_above_hull_meV_per_atom": 0, "magnetic_order": "none"}, "notes_on_the_results": {"notes": ["By Löwdin's projections in the DFT code, Pt1's d orbitals hold 9.18 electrons, and dxy + dx²−y² − (dxz + dyz)/2 − dz² is +0.13, with z along the axis of Vzz; Pt2's d orbitals hold 9.07 electrons, and dxy + dx²−y² − (dxz + dyz)/2 − dz² is +0.16, with z along the axis of Vzz. These counts move charge from anions to cations, so they compare only between sites with like neighbours, and to about 0.03 electron. A positive imbalance makes Vzz more positive, but uneven p orbitals, which aren't counted, often outweigh it.", "The gradient at Pt1 and Pt2 is what is left of large parts that cancel.", "At Mg and Ge, a coarser mesh of k-points may change the gradient by up to a quarter, or by 0.04 × 10²¹ V/m² where it is small.", "We haven't compared a gradient at Pt1 and Pt2 with measurement, so the known error doesn't cover it."]}, "run_times": {"this_property": ["r²SCAN single point with electric field gradients (7 atoms, 3,584 k-points): 90 s on 4 vCPUs (Intel Xeon).", "r²SCAN single point with electric field gradients on a coarser k-mesh as a check (7 atoms, 1,690 k-points): 56 s on 4 vCPUs (Intel Xeon).", "r²SCAN single point (7 atoms, 810 k-points): 20 s on 4 vCPUs (AMD EPYC).", "Together these used 11 vCPU-minutes."]}}